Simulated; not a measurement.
{"material": "amorphous SiO₂/largely crystalline HfO₂ with an oxide layer of 75% Ba and 25% Sr", "family": "dipole layers between amorphous silica and largely crystalline hafnia", "design": {"dopant": "Sr", "codopant": "Ba", "share": 75}, "added_cations_1e14_per_cm2": {"Ba": 5.44, "Sr": 1.81}, "method": "Learned potentials made this structure. NEP89 quenched the two films, and PET-MAD relaxed them, and then, with every mass set to 25 u, melted the middle of the stack at 5000 K, held it at 3200 K for 4.5 ps, cooled it to 1400 K in 9 ps and then to 100 K, and relaxed it. r²SCAN at 500 eV (PAW, Γ point, dipole correction) then relaxed it for up to 12 steps, towards 0.12 eV/Å. Atoms tagged 0 stayed where the potentials put them, and those tagged 2 moved as one body. The undoped stacks' and crystalline oxides' values were calculated beforehand in the DFT code, with the same PAW files. A threshold shift is the vacuum step of a blank, which is the same stack with a layer of HfO₂, less this stack's.", "check_against_measurements": "This method missed its check: for six elements, differences between mean shifts were 0.32 V off, where 0.25 was allowed and predicting no change gives 0.44. That supports a large change's direction, and not its size. The other quantities are unchecked. No measured shift was compared for Ba. Measured with Sr alone, in other stacks: the most negative of five caps of unknown dose (Kirsch et al., Applied Physics Letters, 2008), whose shifts were 0.25 to 0.6 V in size (Sivasubramani et al., VLSI Symposium 2007).", "limits": "There is no silicon channel, gate metal or fixed charge, and the layer was put at the interface by hand. The potentials have no explicit long-range electrostatics. PET-MAD's energies favour large dipoles more than r²SCAN's do, so it probably exaggerates differences between layers. The slab's free faces can set its gap. The melt's height is fixed by an assumed volume for each oxide, which the added thickness mostly repeats.", "note": "This is one small glass. Its step scatters from glass to glass by 0.6 to 1.2 V, depending on the layer, so only the mean of many is a prediction. A state's shares are as the DFT code divides it among the atoms, and another division would give other shares.", "zero_of_the_shifts": "The blank only adds HfO₂ to HfO₂, which should shift nothing, yet its vacuum step lies 0.26 ± 0.05 V from that of the stack with no layer, for an unknown cause. So the zero of these shifts is unsure by about that much, and those from the blank were mostly more negative than the measured ones.", "threshold_shift_of_all_cells_V": {"mean": -1.369, "standard_error": 0.078, "cells": 128, "mean_from_the_stack_with_no_layer": -1.104}, "r2SCAN": {"vacuum_step_hafnia_less_silica_eV": 0.462, "slab_gap_eV": 3.709, "highest_filled_state_shares": {"Si": 0.0, "O": 0.95, "Hf": 0.05, "Sr": 0.0, "Ba": 0.0}, "lowest_empty_state_shares": {"Si": 0.2, "O": 0.66, "Hf": 0.0, "Sr": 0.0, "Ba": 0.13}, "threshold_shift_V": -2.483, "largest_force_left_eV_per_angstrom": 0.294, "dopants": {"Ba": {"effective_coordination_number": 5.43, "oxygen_bond_angstrom": 2.718, "share_of_its_oxygens_on_Si": 0.4, "share_of_its_oxygens_on_Hf": 0.6}, "Sr": {"effective_coordination_number": 5.03, "oxygen_bond_angstrom": 2.531, "share_of_its_oxygens_on_Si": 0.56, "share_of_its_oxygens_on_Hf": 0.44}}, "Si_O_Si_bridges": 44, "oxygens_on_one_Si": 8, "O_O_bonds": 0}, "structure_from_the_learned_potentials": {"cell_angstrom": [10.5, 10.5, 29.0], "elements": "Si O O Si O O Si O O O O O O O O O O O Si Si O Si O O O O Si Si O O Si O O Si Si O Si O Si Si O O O O Si Si O O O O O O O Si Si O O O Si Si Si O O Si O O O Si O O O Si O Hf Hf O Hf O O O Hf O O Hf O O O O O O Hf Hf Hf O O O O Hf O Hf Hf O O Hf Hf O O Hf O Hf Hf O Hf O Hf O Hf O O O O O Hf O O Hf O O O Hf O O O O O O O O O O O Hf O Hf O O Sr O Ba Ba Ba O O Ba Sr O Ba Ba O O", "tags": "1101100101110010011011110110010001000101000001111001001000110110100010101112221221122122211212112222111212211222211211112211221211212112212211121111111111111111", "positions_angstrom": [[5.198, 9.999, 10.724], [3.601, 6.452, 9.724], [6.627, 9.704, 5.212], [9.389, 1.407, 10.77], [8.315, 6.605, 11.667], [6.718, 4.893, 7.406], [4.509, 2.993, 8.119], [5.896, 2.927, 8.957], [7.6, 8.615, 7.504], [0.739, 8.828, 12.823], [5.645, 6.201, 11.488], [9.003, 8.55, 9.602], [5.556, 5.339, 5.069], [1.045, 4.351, 5.73], [6.858, 0.526, 13.669], [8.348, 3.036, 8.069], [1.243, 9.675, 5.343], [7.539, 4.783, 9.938], [4.371, 3.569, 13.058], [0.204, 8.68, 6.12], [5.241, 9.1, 12.007], [7.189, 1.913, 12.956], [4.692, 1.051, 11.008], [0.921, 9.343, 10.184], [4.457, 6.346, 7.188], [7.929, 1.644, 11.423], [4.01, 5.958, 11.28], [7.862, 9.688, 6.289], [9.864, 2.401, 6.032], [1.152, 4.785, 10.162], [4.021, 10.445, 8.229], [7.293, 3.114, 5.621], [2.915, 6.08, 5.096], [1.092, 3.245, 9.768], [3.371, 5.82, 8.251], [4.822, 3.277, 6.54], [7.117, 3.914, 8.65], [9.549, 0.513, 9.358], [1.555, 5.878, 5.985], [7.076, 6.18, 10.772], [3.652, 4.265, 8.669], [3.831, 10.454, 5.108], [1.917, 5.953, 7.566], [3.85, 1.557, 8.318], [6.113, 4.17, 6.067], [3.182, 1.475, 11.491], [6.633, 9.842, 9.858], [3.98, 4.359, 11.649], [5.906, 2.952, 12.89], [1.891, 1.73, 5.961], [5.171, 9.845, 7.247], [2.224, 2.228, 10.39], [8.015, 0.734, 6.778], [0.844, 2.901, 6.466], [0.953, 9.91, 11.728], [9.223, 9.119, 5.611], [2.683, 10.059, 7.393], [0.941, 3.118, 8.079], [10.216, 9.543, 9.152], [7.418, 8.63, 9.124], [2.395, 0.167, 5.906], [3.073, 6.752, 12.279], [10.315, 0.609, 11.873], [8.362, 2.306, 6.598], [4.074, 9.615, 9.585], [4.749, 7.971, 5.19], [0.517, 7.113, 5.728], [4.431, 6.442, 5.574], [6.864, 7.176, 9.474], [0.293, 8.938, 7.727], [10.133, 2.781, 10.38], [5.069, 9.499, 5.648], [0.106, 2.114, 17.978], [6.24, 2.181, 19.568], [9.649, 0.336, 18.275], [3.833, 9.05, 22.112], [4.95, 7.302, 22.4], [6.315, 0.299, 23.873], [7.384, 4.088, 19.31], [3.831, 5.556, 22.112], [4.948, 0.301, 22.398], [7.204, 5.819, 14.886], [5.606, 8.321, 15.078], [7.614, 9.044, 23.501], [3.833, 2.053, 22.11], [8.097, 7.532, 16.831], [9.083, 5.548, 22.112], [6.359, 2.045, 21.914], [8.758, 0.295, 23.923], [7.487, 7.013, 19.666], [1.27, 8.892, 19.879], [2.365, 9.049, 23.505], [6.345, 6.961, 16.255], [3.509, 3.803, 23.924], [8.501, 3.648, 16.685], [2.884, 7.716, 16.816], [8.758, 3.793, 23.922], [4.948, 3.804, 22.398], [8.763, 7.297, 23.929], [7.61, 2.044, 23.499], [3.843, 7.85, 18.508], [10.161, 10.377, 16.354], [8.354, 2.73, 13.772], [2.362, 2.051, 23.5], [9.074, 7.418, 18.532], [1.066, 3.801, 23.874], [9.084, 9.044, 22.112], [6.499, 9.013, 19.774], [2.87, 9.61, 18.966], [10.202, 7.296, 22.404], [10.198, 3.796, 22.399], [1.113, 9.04, 21.921], [7.613, 5.546, 23.501], [4.015, 4.271, 14.425], [0.997, 5.501, 19.741], [3.514, 7.303, 23.931], [1.232, 8.886, 16.224], [2.346, 7.116, 19.707], [9.985, 5.576, 18.302], [5.591, 0.292, 20.268], [6.361, 9.043, 21.917], [6.321, 7.297, 23.874], [8.554, 4.342, 14.926], [10.361, 3.857, 20.279], [6.316, 3.8, 23.872], [2.362, 5.552, 23.504], [5.536, 8.903, 18.022], [1.109, 2.045, 21.916], [5.021, 3.804, 20.284], [6.047, 5.525, 19.704], [6.36, 5.546, 21.916], [2.406, 10.226, 15.349], [1.111, 5.545, 21.918], [5.063, 7.397, 20.27], [0.163, 0.136, 20.058], [3.508, 0.302, 23.923], [9.082, 2.044, 22.108], [5.07, 1.946, 18.097], [1.071, 7.296, 23.879], [1.067, 0.301, 23.874], [0.24, 8.677, 18.123], [9.219, 3.507, 18.536], [0.887, 7.402, 15.09], [10.198, 0.295, 22.399], [5.262, 6.14, 17.87], [2.425, 0.089, 11.93], [7.213, 8.63, 13.291], [10.329, 7.336, 20.306], [5.015, 0.363, 16.118], [2.43, 2.099, 19.43], [2.223, 5.241, 16.066], [10.462, 4.507, 14.623], [8.285, 9.4, 18.985], [0.476, 1.579, 14.718], [3.409, 8.655, 13.615], [8.136, 1.653, 18.828], [9.918, 6.008, 9.023], [0.532, 6.283, 12.767], [2.172, 4.505, 18.606], [3.322, 2.262, 12.892]]}, "structure_after_r2SCAN": {"cell_angstrom": [10.5, 10.5, 29.0], "elements": "Si O O Si O O Si O O O O O O O O O O O Si Si O Si O O O O Si Si O O Si O O Si Si O Si O Si Si O O O O Si Si O O O O O O O Si Si O O O Si Si Si O O Si O O O Si O O O Si O Hf Hf O Hf O O O Hf O O Hf O O O O O O Hf Hf Hf O O O O Hf O Hf Hf O O Hf Hf O O Hf O Hf Hf O Hf O Hf O Hf O O O O O Hf O O Hf O O O Hf O O O O O O O O O O O Hf O Hf O O Sr O Ba Ba Ba O O Ba Sr O Ba Ba O O", "tags": "1101100101110010011011110110010001000101000001111001001000110110100010101112221221122122211212112222111212211222211211112211221211212112212211121111111111111111", "positions_angstrom": [[5.255, 9.986, 10.699], [3.704, 6.503, 9.668], [6.627, 9.704, 5.212], [9.42, 1.56, 10.562], [8.478, 6.641, 11.526], [6.718, 4.893, 7.406], [4.509, 2.993, 8.119], [5.891, 2.936, 8.959], [7.6, 8.615, 7.504], [0.133, 8.924, 12.71], [5.758, 6.18, 11.5], [8.998, 8.732, 9.635], [5.556, 5.339, 5.069], [1.045, 4.351, 5.73], [7.203, 0.69, 13.461], [8.348, 3.036, 8.069], [1.243, 9.675, 5.343], [7.558, 4.826, 9.897], [4.538, 3.597, 12.843], [0.204, 8.68, 6.12], [5.609, 9.084, 11.925], [7.386, 2.071, 12.683], [4.599, 0.956, 11.058], [0.936, 9.427, 10.203], [4.457, 6.346, 7.188], [7.916, 1.787, 11.088], [4.135, 5.992, 11.191], [7.862, 9.688, 6.289], [9.864, 2.401, 6.032], [1.33, 4.838, 10.121], [4.021, 10.445, 8.229], [7.293, 3.114, 5.621], [2.915, 6.08, 5.096], [1.174, 3.301, 9.749], [3.371, 5.82, 8.251], [4.822, 3.277, 6.54], [7.117, 3.914, 8.65], [9.691, 0.657, 9.168], [1.555, 5.878, 5.985], [7.163, 6.225, 10.751], [3.652, 4.265, 8.669], [3.831, 10.454, 5.108], [1.917, 5.953, 7.566], [3.85, 1.557, 8.318], [6.113, 4.17, 6.067], [3.116, 1.431, 11.534], [6.627, 9.974, 9.718], [4.047, 4.389, 11.478], [6.024, 2.971, 12.588], [1.891, 1.73, 5.961], [5.171, 9.845, 7.247], [2.213, 2.202, 10.393], [8.015, 0.734, 6.778], [0.844, 2.901, 6.466], [0.774, 9.999, 11.764], [9.223, 9.119, 5.611], [2.683, 10.059, 7.393], [0.941, 3.118, 8.079], [10.264, 9.637, 9.128], [7.427, 8.713, 9.112], [2.395, 0.167, 5.906], [3.308, 6.863, 12.206], [10.198, 0.729, 11.719], [8.362, 2.306, 6.598], [4.098, 9.59, 9.577], [4.749, 7.971, 5.19], [0.517, 7.113, 5.728], [4.431, 6.442, 5.574], [6.893, 7.264, 9.502], [0.293, 8.938, 7.727], [10.166, 2.958, 10.303], [5.069, 9.499, 5.648], [1.434, 1.952, 17.781], [7.549, 2.033, 19.384], [10.924, 0.188, 18.18], [5.182, 8.872, 21.907], [6.299, 7.123, 22.196], [7.664, 0.12, 23.668], [8.65, 3.956, 18.982], [5.18, 5.377, 21.907], [6.297, 0.122, 22.193], [8.118, 5.553, 15.052], [6.895, 8.275, 14.851], [8.962, 8.866, 23.296], [5.182, 1.874, 21.905], [9.471, 7.417, 16.615], [10.432, 5.369, 21.907], [7.708, 1.866, 21.709], [10.107, 0.116, 23.718], [8.773, 6.832, 19.428], [2.598, 8.721, 19.685], [3.714, 8.87, 23.3], [7.603, 7.059, 16.212], [4.858, 3.624, 23.719], [9.842, 3.146, 16.407], [4.108, 7.59, 16.54], [10.106, 3.615, 23.717], [6.296, 3.625, 22.193], [10.111, 7.118, 23.724], [8.959, 1.866, 23.294], [5.096, 7.635, 18.244], [11.337, 10.269, 16.228], [8.579, 2.928, 13.369], [3.711, 1.873, 23.295], [10.367, 7.272, 18.344], [2.415, 3.623, 23.669], [10.433, 8.866, 21.907], [7.761, 8.837, 19.576], [4.18, 9.427, 18.725], [11.551, 7.118, 22.199], [11.547, 3.618, 22.194], [2.462, 8.861, 21.716], [8.962, 5.367, 23.296], [4.35, 4.359, 14.21], [2.27, 5.316, 19.556], [4.863, 7.125, 23.726], [2.41, 8.907, 16.068], [3.64, 6.93, 19.449], [11.284, 5.405, 18.043], [6.896, 0.114, 20.046], [7.71, 8.864, 21.712], [7.67, 7.118, 23.67], [9.342, 4.062, 14.78], [11.633, 3.685, 20.059], [7.665, 3.621, 23.668], [3.711, 5.373, 23.299], [6.862, 8.664, 17.752], [2.458, 1.866, 21.711], [6.341, 3.634, 20.085], [7.321, 5.368, 19.484], [7.709, 5.368, 21.711], [3.61, 10.2, 15.243], [2.459, 5.367, 21.714], [6.348, 7.249, 20.053], [1.5, -0.032, 19.897], [4.857, 0.124, 23.718], [10.431, 1.865, 21.904], [6.39, 1.794, 17.92], [2.42, 7.117, 23.674], [2.416, 0.122, 23.669], [1.522, 8.552, 17.958], [10.496, 3.334, 18.309], [2.08, 7.572, 14.758], [11.547, 0.117, 22.194], [6.493, 6.016, 17.695], [2.222, 0.179, 12.12], [8.073, 9.005, 12.854], [11.653, 7.157, 20.09], [6.128, 0.236, 15.93], [3.785, 1.954, 19.264], [2.844, 5.267, 15.962], [11.167, 4.455, 14.292], [9.562, 9.235, 18.828], [1.707, 1.747, 14.993], [4.546, 8.064, 13.828], [9.47, 1.514, 18.739], [9.956, 6.051, 9.217], [0.905, 6.454, 12.763], [3.426, 4.337, 18.4], [3.401, 2.355, 12.831]]}, "run_times": ["melt and quench of 2 cells with the learned potential PET-MAD, 64 runs (160 atoms): 3,698 to 8,943 s each on 4 vCPUs (AMD EPYC, Intel Xeon).", "r²SCAN relaxation, 128 runs (160 atoms): 133 to 767 s each on 16 vCPUs (AMD EPYC, Intel Xeon).", "HSE06 single point, 4 runs (160 atoms): 456 to 1,087 s each on 16 vCPUs (AMD EPYC, Intel Xeon)."]}